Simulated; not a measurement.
{"formula": "MnCr2S4", "space_group": "C2/m", "property": "phonon spectrum", "method": {"name": "harmonic phonons by finite displacements in r²SCAN", "program": "The DFT code for the forces and phonopy 4.13 for the interpolation, with our own scripts for the force constants and sums", "known_error": "In our tests of r²SCAN on magnetic insulators, mostly with a U, the highest optical frequency at Γ, without any longitudinal shift, was typically 1% from the measured one and at worst 35% (17 crystals), and the entropy, which lacks the spins' part, up to 22% too low (4)."}, "notes": ["The force constants are from frozen waves at 14 distinct wavevectors, on a superlattice that is at least 13 Å across.", "The LO–TO splitting is from Born charges and ε∞ found by perturbation theory with PBEsol+U, on the crystal as relaxed in PBEsol+U, with a U of 2.8 eV on Cr and 3.9 eV on Mn, so the longitudinal modes and the highest frequency are less sure than the rest.", "The optical frequencies at Γ are without the shift of the longitudinal modes.", "The sums over the modes are given whether or not the crystal survives to each temperature, and leave out anharmonicity, thermal expansion and the spins' part.", "An instability between the calculated wavevectors could be missed, as could a weak one to a uniform strain.", "The Debye temperature is that of a Debye spectrum with the same mean frequency, and can lie far from the usual one, which rests on the sound waves.", "The dispersion's lines are in the reciprocal axes of the conventional cell, and run from Γ up to the wave that doubles the primitive cell. A point with * is interpolated, which is least sure for the lowest branches, and can make a real mode imaginary. At ζ = 0 the longitudinal modes have their shift for that direction.", "Wavevectors q are in the reciprocal axes of the conventional cell.", "The remaining notes are on the crystal's structure and ground state.", "A real form can lie above another if it is made at high pressure or temperature. DFT can also misrank two forms, as r²SCAN puts rutile above anatase, and hcp Co above bcc.", "r²SCAN can choose the wrong magnetic order, or give one to a crystal that really has none."], "caution": "The crystal's structure or ground state is in some doubt; see the notes after the results.", "structure": {"cell": {"a": 13.149, "b": 3.504, "c": 5.971, "beta": 117.55}, "sites": [["Mn", "2a", 0, 0, 0], ["Cr", "4i", 0.2571, 0, 0.2411], ["S", "4i", 0.1299, 0, 0.7982], ["S", "4i", 0.3597, 0, 0.6995]], "relaxed_in": "r²SCAN", "starting_structure": "a calculated one from the Materials Project"}, "values": {"has_imaginary_modes": false, "highest_frequency_cm-1": 381, "optical_frequencies_at_gamma_cm-1": [99, 148, 150, 170, 186, 202, 245, 246, 249, 270, 291, 303, 310, 315, 321, 337, 349, 367], "highest_longitudinal_frequency_at_gamma_cm-1": 377, "frequencies_at_zone_boundary_cm-1": {"q = (1, 0, 0)": [62, 77, 83, 105, 117, 154, 179, 190, 206, 236, 250, 251, 275, 287, 307, 313, 315, 319, 334, 357, 381], "q = (0, 0, 1/2)": [72, 75, 112, 115, 129, 135, 149, 150, 201, 247, 251, 269, 285, 288, 303, 307, 313, 322, 336, 352, 360], "q = (1, 0, 1/2)": [76, 77, 112, 114, 126, 135, 167, 172, 184, 245, 248, 270, 275, 295, 308, 315, 315, 326, 329, 352, 369], "q = (1/2, 1/2, 1/2)": [102, 135, 146, 150, 164, 169, 178, 220, 222, 247, 253, 259, 269, 303, 305, 320, 323, 327, 330, 341, 349], "q = (1/2, 1/2, 0)": [105, 132, 142, 150, 161, 177, 180, 213, 226, 253, 260, 278, 284, 299, 309, 309, 311, 323, 328, 332, 338]}, "dispersion_cm-1": {"(ζ, 0, 0)": {"ζ = 0": [0, 0, 0, 99, 149, 150, 170, 202, 210, 246, 249, 263, 270, 291, 303, 311, 315, 321, 337, 349, 377], "ζ = 1/4*": [21, 24, 38, 97, 143, 151, 174, 200, 209, 244, 250, 261, 271, 290, 304, 310, 316, 321, 336, 351, 378], "ζ = 1/2": [39, 46, 74, 93, 130, 152, 181, 194, 207, 240, 251, 257, 273, 289, 305, 310, 317, 320, 335, 353, 380], "ζ = 3/4*": [55, 66, 87, 104, 115, 153, 184, 188, 206, 237, 251, 252, 274, 288, 306, 311, 317, 318, 334, 356, 381], "ζ = 1": [62, 77, 83, 105, 117, 154, 179, 190, 206, 236, 250, 251, 275, 287, 307, 313, 315, 319, 334, 357, 381]}, "(0, ζ, 0)": {"ζ = 0": [0, 0, 0, 106, 148, 150, 170, 186, 202, 245, 249, 266, 270, 291, 303, 310, 321, 337, 349, 350, 367], "ζ = 1/4*": [69, 87, 122, 136, 145, 169, 187, 200, 211, 237, 251, 271, 276, 295, 302, 319, 323, 328, 331, 348, 360], "ζ = 1/2": [105, 133, 140, 149, 161, 177, 181, 215, 224, 256, 259, 276, 284, 303, 308, 309, 310, 322, 329, 330, 339], "ζ = 3/4*": [93, 109, 115, 129, 139, 163, 195, 197, 199, 249, 254, 271, 273, 290, 304, 306, 322, 326, 332, 340, 356], "ζ = 1": [62, 77, 83, 105, 117, 154, 179, 190, 206, 236, 250, 251, 275, 287, 307, 313, 315, 319, 334, 357, 381]}, "(0, 0, ζ)": {"ζ = 0": [0, 0, 0, 99, 150, 150, 170, 189, 202, 245, 246, 249, 270, 291, 303, 315, 321, 322, 349, 357, 371], "ζ = 1/8*": [21, 24, 45, 99, 145, 147, 168, 183, 203, 245, 250, 251, 273, 291, 303, 315, 316, 323, 347, 358, 369], "ζ = 1/4*": [45, 47, 87, 100, 136, 138, 159, 174, 202, 245, 253, 263, 276, 293, 304, 308, 315, 322, 343, 359, 364], "ζ = 3/8*": [65, 66, 104, 122, 126, 130, 146, 164, 201, 246, 252, 270, 280, 291, 303, 306, 314, 321, 338, 356, 360], "ζ = 1/2": [72, 75, 112, 115, 129, 135, 149, 150, 201, 247, 251, 269, 285, 288, 303, 307, 313, 322, 336, 352, 360]}}, "density_of_states": {"bin_width_cm-1": 20, "percent_of_modes": [0, 0, 1, 2, 3, 6, 7, 6, 7, 6, 3, 2, 9, 9, 5, 13, 12, 6, 2, 0]}, "mean_frequency_cm-1": 236, "mean_frequency_by_element_cm-1": {"Mn": 140, "Cr": 227, "S": 264}, "debye_temperature_of_the_mean_frequency_K": 453, "widest_gap_cm-1": 6, "branch_groups": [{"branches": 9, "range_cm-1": [0, 230], "kinetic_energy_percent": {"Cr": 36, "S": 32, "Mn": 31}}, {"branches": 12, "range_cm-1": [236, 381], "kinetic_energy_percent": {"S": 76, "Cr": 23}}], "zero_point_energy_meV_per_atom": 43.9, "vibrational_free_energy_meV_per_atom": {"50 K": 44, "100 K": 42, "200 K": 30, "298 K": 8, "600 K": -99, "1000 K": -300}, "vibrational_entropy_J_per_K_mol_atoms": {"50 K": 1.4, "100 K": 6.2, "200 K": 17.0, "298 K": 25.3, "600 K": 41.7, "1000 K": 54.2}, "isochoric_heat_capacity_J_per_K_mol_atoms": {"50 K": 3.5, "100 K": 11.1, "200 K": 19.4, "298 K": 22.2, "600 K": 24.2, "1000 K": 24.7}, "isochoric_specific_heat_at_298_K_J_per_g_K": 0.54, "mean_on_site_force_constant_N_per_m": {"Mn": 73, "Cr": 181, "S": 142}, "rms_displacement_along_one_axis_at_298_K_Å": {"Mn": 0.1, "Cr": 0.076, "S": 0.08}, "rms_displacement_along_one_axis_at_0_K_Å": {"Mn": 0.05, "Cr": 0.042, "S": 0.048}, "rms_displacement_by_axis_at_298_K_Å": {"Mn": {"a": 0.084, "b": 0.106, "c": 0.106}, "Cr": {"a": 0.078, "b": 0.073, "c": 0.074}, "S": {"a": 0.081, "b": 0.078, "c": 0.077}}}, "ground_state": {"method": "r²SCAN", "program": "dft", "energy_above_hull_meV_per_atom": 32, "magnetic_order": "antiferromagnetic"}, "notes_on_the_results": {"notes": ["The zone's boundary is listed only where a wave doubles the cell. The softest mode there has 52% of its kinetic energy on Cr and 48% on S, and moves the atoms mostly along b.", "The forces are those of its calculated antiferromagnetic order at 0 K.", "The remaining notes are on the crystal's structure and ground state.", "The crystal lies 32 meV per atom above another structure of this formula, a measured one (COD 9012044) in space group Fd-3m.", "Without a U, the gap in r²SCAN of a compound with moments on an open d shell can be several times too narrow."]}, "run_times": {"this_property": ["r²SCAN single point, 135 runs (spin-polarised): from 35 s (14 atoms, 256 k-points) to 11 min (56 atoms, 64 k-points) on 16 vCPUs, summing to 7.7 h.", "PBEsol+U single point (14 atoms, 48 k-points, spin-polarised): 11 s on 4 vCPUs (AMD EPYC).", "PBEsol+U single point, 2 runs (14 atoms, spin-polarised): 10 s (216 k-points) and 13 s (288 k-points) on 16 vCPUs (AMD EPYC).", "PBEsol+U relaxation (14 atoms, 120 k-points, spin-polarised, 6 steps): 16 s on 16 vCPUs (AMD EPYC).", "PBEsol+U single point with band energies, 3 runs (14 atoms, 216 k-points, spin-polarised): from 12 s (bands at 15 k-points) to 33 s (bands at 169 k-points) on 16 vCPUs (AMD EPYC), summing to 59 s.", "PBEsol+U DFPT permittivity and Born charges with their ground state (14 atoms, 120 k-points, 384-point k-mesh for the field's response in a reduced basis, spin-polarised): 8.0 min on 32 vCPUs (AMD EPYC).", "phonopy, phonon spectrum and thermal properties from given force constants (7 atoms): 4 s on 4 vCPUs (AMD EPYC).", "phonopy, phonon density of states from given force constants (7 atoms): 3 s on 4 vCPUs (AMD EPYC).", "phonopy, phonon dispersion from given force constants (7 atoms): 2 s on 4 vCPUs (AMD EPYC).", "Together these used 128 vCPU-hours."]}}